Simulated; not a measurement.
{"formula": "BaAl3Br12", "space_group": "R3c", "property": "orbital make-up of the electronic states", "method": {"name": "r²SCAN+rVV10, with Löwdin's projections of the states", "program": "our DFT code", "known_error": "In our tests on 61 crystals, our DFT code and VASP agreed within 0.05 eV on a centre and 1 point on a share nine times in ten, but another choice of orbitals often changes a share by 10 to 60% of itself, and typically moves a centre by 0.1 eV, or by 0.3 for an early metal's d and 0.7 for a metal's p."}, "notes": ["Our DFT code projects the states on free atoms' orbitals, made orthogonal by Löwdin's method, and our own script averages over energy, so counts and shares are approximate.", "A shell's centre is the mean energy of the middle 80% of its filled states, over all its element's atoms, and its marks are the means around their 10% and 90% points. Its count includes its share of the bonds, so a formally empty shell has one too.", "Energies are from the Fermi level, and states are counted down to −17 eV. A shell may have gaps between its marks, so its centre is a mean and needn't be a level. Weight in a distant band can pull a mark far out, and the centre too.", "Densities of states are of both spins, and are converged to about 5%, except beside narrow peaks and in dips. Those at the Fermi level are averaged over about 0.1 eV, so beside a steep edge they take in its tail.", "The rest of the states lies in shells that aren't named, such as most elements' outer s, or in no orbital, as between the atoms. Most metals' empty p shells aren't projected on, so their neighbours' counts and shares take in part of that weight.", "The empty d shell of Ba is projected on for the shares, and not for the counts.", "The d shell of Ba is wide enough to take in part of the neighbours' states, so its weight at the Fermi level can be too high.", "These states are calculated without spin–orbit coupling, which would split Ba 5p and Br 4p.", "The remaining notes are on the crystal's structure and ground state.", "Without a U, r²SCAN+rVV10 can turn an insulating oxide or halide with moments into a metal.", "r²SCAN+rVV10 can give a metal moments that are too large, or that the real one lacks, and can choose the wrong order."], "caution": "The crystal's structure or ground state is in some doubt; see the notes after the results.", "structure": {"cell": {"a": 11.463, "c": 33.781}, "sites": [["Ba", "6a", 0, 0, 0], ["Al", "18b", 0.0118, 0.3788, 0.2781], ["Br", "18b", 0.0437, 0.5255, 0.9526], ["Br", "18b", 0.0712, 0.5403, 0.7262], ["Br", "18b", 0.1183, 0.242, 0.9325], ["Br", "18b", 0.1718, 0.3175, 0.1681]], "relaxed_in": "r²SCAN+rVV10", "starting_structure": "a calculated one from the Alexandria database"}, "values": {"filled_shells": {"Ba 5p": {"electrons_per_atom": 6.0, "centre_eV": -11.27, "lower_mark_eV": -11.5, "upper_mark_eV": -11.2}, "Al 3p": {"electrons_per_atom": 1.5, "centre_eV": null, "lower_mark_eV": null, "upper_mark_eV": -1.6}, "Br 4p": {"electrons_per_atom": 5.4, "centre_eV": -1.25, "lower_mark_eV": -3.1, "upper_mark_eV": -0.2}}, "states_at_the_fermi_level_per_eV_per_atom": 0.78, "mean_states_per_eV_per_atom_in_ranges_from_the_fermi_level": {"−1.5 to 0 eV": 1.81, "−0.3 to 0 eV": 1.94, "0 to 0.3 eV": 0.23, "0 to 1.5 eV": 0.045}, "shares_at_the_fermi_level_percent": {"Br 4p": 99, "the rest": 1}, "states_at_the_fermi_level_per_eV_per_atom_of_its_element": {"Ba 5d": 0.032, "Al 3p": 0.011, "Br 4p": 1.03}}, "ground_state": {"method": "r²SCAN+rVV10", "program": "our DFT code", "energy_above_hull_meV_per_atom": 83, "magnetic_order": "ferromagnetic", "kind_of_order_is_decided_in_this_method": false}, "notes_on_the_results": {"notes": ["Part of Al 3p lies far down, among the s bands, which pull its lower mark down to −13.7 eV, and can pull its centre too, which comes out at −6.33 eV, so neither is given as a value.", "Within 1.5 eV of the Fermi level the density of states, per eV and atom and averaged over about 0.1 eV, is highest (2.35) at −0.20 eV. It stays above half of that from −1.58 to −0.03 eV, which reaches beyond those 1.5 eV. Within 1.5 eV of the Fermi level it is lowest (0.000) at the upper end of that range.", "The remaining notes are on the crystal's structure and ground state.", "The crystal's relaxation moved far from the starting structure.", "The magnetic order is undecided, since a rougher run with opposed spins, which are slight within the atomic spheres, ended near or below parallel spins and wasn't followed up.", "The ground state's Fermi level lies less than 0.1 eV below a gap of about 5.2 eV, with 2 holes between them for every 32 atoms."]}, "run_times": {"this_property": ["Our DFT code, r²SCAN+rVV10 single point with density of states, 2 runs (32 atoms, 4×4×4 k-mesh, 7×7×7 k-mesh for the density of states, spin-polarised): 9.7 to 15 min each on 16 vCPUs (Intel Xeon).", "Of these, the runs added for the analysis of the shells (methods run: r²SCAN+rVV10) used 3.9 vCPU-hours.", "Of these, the runs added for the analysis of the Fermi level (methods run: r²SCAN+rVV10) used 2.6 vCPU-hours.", "A calculation may also rest on runs that weren't added for it."]}}